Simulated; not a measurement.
{"material": "amorphous Si₀.₉Hf₀.₁O₂ on 3C-SiC", "family": "amorphous insulators on silicon, germanium and other cubic channels", "design": {"channel": "3C-SiC", "host": "Si", "guest": "Hf", "share": 0.1, "nitrogen": 0}, "what": "one periodic stack of amorphous Si₀.₉Hf₀.₁O₂ and 3C-SiC(001), with two interfaces", "formula": "Hf3C60O80Si97", "method": "A stack is periodic, with two abrupt interfaces on 3C-SiC(001), and has no native oxide, interlayer, hydrogen or fixed charge. Both of the channel's faces end in Si. The insulator has just enough extra anions to take the electrons of the faces' cut bonds. The insulator was melted and quenched between the faces by the learned potential PET-MAD, with every mass set to 25 u, under restraints that keep the channel whole, its back bonds free of anions, the anions apart and the film unpolarised. Then r²SCAN relaxed it for up to about eight steps at one k-point, with the channel's inner planes held, and lined up the two sides by the potentials at their atoms. The insulator's edges are medians over 6 cells of the glass alone, which PET-MAD quenched and r²SCAN relaxed. They are from PBE0 with 1/ε∞ of exact exchange, in one snapshot of PET-MAD's zero-point and 300 K vibrations. The channel's edges are HSE06's at r²SCAN's lattice, with the valence edge raised as spin–orbit coupling raises r²SCAN's. The code is our DFT code, but for the channel's lattice and spin–orbit shift and the glass's ε∞, which are VASP's.", "check_against_measurements": {"summary": "This method failed its check, against internal photoemission from one group on 12 channels and photoemission from seven groups on silicon. Between channels, a change in the insulator's conduction edge over the channel's valence edge was 0.68 eV off (root mean square), where 0.5 was allowed and predicting no change gives 0.70. A change of insulator was 0.69 eV off for electrons, against 0.64, and 0.87 for holes, against 0.92. Without silica, both were about twice as far off as predicting no change. Against internal photoemission, the conduction edges of insulators other than silica lay 0.5 eV too low on silicon, on average, and 0.5 eV too high on germanium. Barriers for holes were 0.7 eV too high on average, and Al₂O₃'s and HfO₂'s on silicon 0.9 to 2.3 eV too high. Nine of the alloy channels weren't compared, SiGe among them. The channel's gap, which the barrier for electrons subtracts, is unchecked, as are the density, the permittivity and the bonds.", "properties": {}}, "caveats": ["The potential feels no long-range field, and it sets where the ions near the interface end up, and so the interface's dipole. Melting eight pairs again in r²SCAN moved their mean barriers by up to 0.7 eV, and the standard errors leave that out.", "A stack has a gap if r²SCAN gives it over 0.3 eV at its one k-point. The others are averaged in, and the mean is unsound if they are the majority.", "By our own rule, a cell is partly crystallised if its cations' strongest Bragg peak is over half a perfect crystal's. Glassy ones have 0.15 to 0.4 of it, and some lie between.", "The hybrid's gaps of these glasses can miss those of real films by about 2 eV either way. Silica's is 9.9 eV against a measured 8.9 (Afanas'ev and Stesmans, 2000)."], "against_photoemission": "This very pair wasn't compared. In the check's SiO₂ on 3C-SiC, the insulator's conduction edge over the channel's valence edge is within 0.1 eV of one group's measured value, and the barrier for holes is 1.09 eV above what follows from that group's gap of the insulator. This design may miss by another amount.", "this_stack": {"electron_barrier_ev": 3.888, "hole_barrier_ev": 3.023, "r2scan_gap_at_one_k_point_ev": 2.658}, "mean_of_all_stacks": {"electron_barrier_ev": 3.286, "hole_barrier_ev": 3.625, "percent_with_a_gap": 100.0}, "partly_crystallised": false, "strongest_bragg_peak_of_the_cations": 0.39, "mean_atom_of_the_channel_faces": {"bonds_to_insulator_anions": 2.0, "bonds_to_insulator_cations": 0.0, "bonds_along_the_face": 0.0, "share_with_under_four_bonds": 0.0}, "largest_force_left_ev_angstrom": 0.078, "quench_ps": 13.8, "structure_from_learned_potential": {"lattice_angstrom": [[8.708, 4.354, 0.0], [-4.354, 8.708, 0.0], [0.0, 0.0, 31.11]], "sites_fractional": [["Si", 0.0323, 0.0136, 0.4226], ["Si", 0.3155, 0.103, 0.4148], ["Si", 0.1825, 0.3943, 0.4159], ["Si", 0.4699, 0.4705, 0.4243], ["Si", 0.3842, 0.7914, 0.4166], ["Si", 0.6658, 0.8943, 0.4248], ["Si", 0.6078, 0.1977, 0.4171], ["Si", 0.8987, 0.2981, 0.4177], ["Si", 0.8203, 0.6147, 0.4209], ["Si", 0.1036, 0.7032, 0.4172], ["C", 0.2512, 0.2504, 0.3823], ["C", 0.3522, 0.9475, 0.3823], ["C", 0.4471, 0.6353, 0.3877], ["C", 0.5474, 0.3469, 0.3851], ["C", 0.648, 0.0447, 0.3852], ["C", 0.7494, 0.7565, 0.3876], ["C", 0.8468, 0.4544, 0.3863], ["C", 0.9541, 0.1486, 0.385], ["C", 0.0528, 0.8569, 0.3856], ["C", 0.146, 0.5497, 0.3833], ["Si", 0.0997, 0.1988, 0.3486], ["Si", 0.1994, 0.9013, 0.3488], ["Si", 0.2986, 0.5959, 0.3496], ["Si", 0.3999, 0.3003, 0.3483], ["Si", 0.5015, 0.9985, 0.3486], ["Si", 0.6, 0.6964, 0.3519], ["Si", 0.6984, 0.4028, 0.3504], ["Si", 0.8017, 0.0961, 0.3507], ["Si", 0.8992, 0.8055, 0.3512], ["Si", 0.9967, 0.5006, 0.3491], ["C", 0.15, 0.05, 0.3149], ["C", 0.45, 0.15, 0.3149], ["C", 0.35, 0.45, 0.3149], ["C", 0.65, 0.55, 0.3149], ["C", 0.55, 0.85, 0.3149], ["C", 0.85, 0.95, 0.3149], ["C", 0.75, 0.25, 0.3149], ["C", 0.05, 0.35, 0.3149], ["C", 0.95, 0.65, 0.3149], ["C", 0.25, 0.75, 0.3149], ["Si", 0.0, 0.0, 0.2799], ["Si", 0.3, 0.1, 0.2799], ["Si", 0.2, 0.4, 0.2799], ["Si", 0.5, 0.5, 0.2799], ["Si", 0.4, 0.8, 0.2799], ["Si", 0.7, 0.9, 0.2799], ["Si", 0.6, 0.2, 0.2799], ["Si", 0.9, 0.3, 0.2799], ["Si", 0.8, 0.6, 0.2799], ["Si", 0.1, 0.7, 0.2799], ["C", 0.25, 0.25, 0.2449], ["C", 0.35, 0.95, 0.2449], ["C", 0.45, 0.65, 0.2449], ["C", 0.55, 0.35, 0.2449], ["C", 0.65, 0.05, 0.2449], ["C", 0.75, 0.75, 0.2449], ["C", 0.85, 0.45, 0.2449], ["C", 0.95, 0.15, 0.2449], ["C", 0.05, 0.85, 0.2449], ["C", 0.15, 0.55, 0.2449], ["Si", 0.1, 0.2, 0.2099], ["Si", 0.2, 0.9, 0.2099], ["Si", 0.3, 0.6, 0.2099], ["Si", 0.4, 0.3, 0.2099], ["Si", 0.5, 1.0, 0.2099], ["Si", 0.6, 0.7, 0.2099], ["Si", 0.7, 0.4, 0.2099], ["Si", 0.8, 0.1, 0.2099], ["Si", 0.9, 0.8, 0.2099], ["Si", 1.0, 0.5, 0.2099], ["C", 0.15, 0.05, 0.1749], ["C", 0.45, 0.15, 0.1749], ["C", 0.35, 0.45, 0.1749], ["C", 0.65, 0.55, 0.1749], ["C", 0.55, 0.85, 0.1749], ["C", 0.85, 0.95, 0.1749], ["C", 0.75, 0.25, 0.1749], ["C", 0.05, 0.35, 0.1749], ["C", 0.95, 0.65, 0.1749], ["C", 0.25, 0.75, 0.1749], ["Si", 0.0, 0.0, 0.14], ["Si", 0.3, 0.1, 0.14], ["Si", 0.2, 0.4, 0.14], ["Si", 0.5, 0.5, 0.14], ["Si", 0.4, 0.8, 0.14], ["Si", 0.7, 0.9, 0.14], ["Si", 0.6, 0.2, 0.14], ["Si", 0.9, 0.3, 0.14], ["Si", 0.8, 0.6, 0.14], ["Si", 0.1, 0.7, 0.14], ["C", 0.25, 0.25, 0.105], ["C", 0.35, 0.95, 0.105], ["C", 0.45, 0.65, 0.105], ["C", 0.55, 0.35, 0.105], ["C", 0.65, 0.05, 0.105], ["C", 0.75, 0.75, 0.105], ["C", 0.85, 0.45, 0.105], ["C", 0.95, 0.15, 0.105], ["C", 0.05, 0.85, 0.105], ["C", 0.15, 0.55, 0.105], ["Si", 0.1007, 0.2001, 0.0712], ["Si", 0.1992, 0.9007, 0.0707], ["Si", 0.2937, 0.6004, 0.0686], ["Si", 0.3992, 0.3005, 0.069], ["Si", 0.5055, 0.0003, 0.0685], ["Si", 0.5999, 0.7021, 0.0704], ["Si", 0.6987, 0.4015, 0.0712], ["Si", 0.7944, 0.1009, 0.0691], ["Si", 0.8982, 0.8022, 0.0697], ["Si", 0.0043, 0.5007, 0.0695], ["C", 0.1508, 0.0514, 0.0368], ["C", 0.4587, 0.151, 0.0327], ["C", 0.3389, 0.4503, 0.0323], ["C", 0.647, 0.5513, 0.0369], ["C", 0.5533, 0.8482, 0.0326], ["C", 0.8418, 0.952, 0.0328], ["C", 0.7464, 0.2552, 0.0354], ["C", 0.0518, 0.3468, 0.0352], ["C", 0.954, 0.6521, 0.0345], ["C", 0.2449, 0.7536, 0.0335], ["Si", 0.9951, 0.0174, 0.003], ["Si", 0.3061, 0.0862, 0.0025], ["Si", 0.1979, 0.3637, 0.9959], ["Si", 0.492, 0.5155, 0.0026], ["Si", 0.398, 0.8009, 0.0002], ["Si", 0.7057, 0.8716, 0.994], ["Si", 0.5977, 0.2373, 0.9971], ["Si", 0.8989, 0.3008, 0.0025], ["Si", 0.8024, 0.5882, 0.0038], ["Si", 0.0877, 0.7353, 0.9979], ["O", 0.6391, 0.155, 0.5277], ["O", 0.189, 0.5471, 0.8809], ["O", 0.9121, 0.9423, 0.556], ["Si", 0.0372, 0.8642, 0.5786], ["O", 0.9014, 0.7515, 0.7724], ["O", 0.9668, 0.656, 0.4439], ["O", 0.3829, 0.8023, 0.5542], ["O", 0.3513, 0.9456, 0.976], ["O", 0.3512, 0.4454, 0.6426], ["O", 0.3517, 0.1639, 0.7375], ["O", 0.8279, 0.5665, 0.7133], ["Si", 0.0983, 0.144, 0.6665], ["O", 0.1784, 0.9556, 0.581], ["O", 0.6976, 0.0978, 0.6317], ["Si", 0.2247, 0.2747, 0.7428], ["O", 0.6997, 0.8824, 0.8112], ["Hf", 0.199, 0.5674, 0.6834], ["Si", 0.7164, 0.4415, 0.7084], ["O", 0.3568, 0.0512, 0.5255], ["O", 0.5058, 0.9973, 0.6878], ["O", 0.2811, 0.5567, 0.5592], ["O", 0.7329, 0.524, 0.8378], ["Si", 0.6594, 0.2483, 0.7855], ["O", 0.3067, 0.0759, 0.8305], ["Si", 0.1935, 0.203, 0.8381], ["Si", 0.422, 0.6456, 0.5615], ["O", 0.9406, 0.9876, 0.8179], ["O", 0.9282, 0.5316, 0.9018], ["O", 0.6507, 0.7506, 0.739], ["Si", 0.4698, 0.5656, 0.6521], ["O", 0.4551, 0.5247, 0.8706], ["O", 0.5468, 0.4161, 0.4714], ["Si", 0.3537, 0.2915, 0.6219], ["O", 0.9053, 0.7474, 0.8542], ["O", 0.8622, 0.8448, 0.6959], ["Si", 0.1193, 0.5715, 0.5748], ["O", 0.621, 0.1278, 0.7515], ["O", 0.5928, 0.5058, 0.6799], ["O", 0.7134, 0.948, 0.47], ["Si", 0.8056, 0.2252, 0.638], ["O", 0.3084, 0.2786, 0.8699], ["Hf", 0.4619, 0.2165, 0.5173], ["O", 0.114, 0.9847, 0.6801], ["Si", 0.6449, 0.5252, 0.4994], ["O", 0.2534, 0.4303, 0.728], ["O", 0.6698, 0.3864, 0.7557], ["O", 0.7962, 0.0852, 0.8849], ["Si", 0.5363, 0.0733, 0.6427], ["O", 0.3165, 0.4343, 0.4449], ["O", 0.6668, 0.9357, 0.9472], ["O", 0.4615, 0.9208, 0.7672], ["O", 0.9145, 0.2359, 0.5227], ["O", 0.6731, 0.681, 0.8913], ["Si", 0.6631, 0.0696, 0.9159], ["O", 0.9923, 0.8233, 0.6264], ["O", 0.1152, 0.6605, 0.9529], ["Si", 0.863, 0.8431, 0.8137], ["O", 0.0427, 0.3475, 0.4422], ["O", 0.0957, 0.7269, 0.7017], ["O", 0.7621, 0.7225, 0.9758], ["O", 0.5347, 0.2483, 0.8208], ["O", 0.5376, 0.3812, 0.9756], ["Si", 0.8126, 0.7261, 0.729], ["Si", 0.5886, 0.605, 0.8517], ["Si", 0.8921, 0.1248, 0.8435], ["O", 0.1247, 0.4087, 0.9509], ["O", 0.9546, 0.1555, 0.6418], ["O", 0.1839, 0.0616, 0.4425], ["O", 0.8033, 0.2205, 0.8108], ["O", 0.1704, 0.275, 0.7918], ["O", 0.7607, 0.4599, 0.5282], ["O", 0.949, 0.1589, 0.9768], ["Si", 0.3388, 0.9545, 0.5674], ["O", 0.9569, 0.999, 0.4665], ["Hf", 0.8249, 0.0561, 0.5125], ["O", 0.7535, 0.2436, 0.4421], ["Si", 0.3313, 0.6299, 0.8816], ["O", 0.0995, 0.2279, 0.7111], ["O", 0.2142, 0.2098, 0.6342], ["Si", 0.8814, 0.367, 0.5513], ["O", 0.5173, 0.8358, 0.4428], ["O", 0.5117, 0.6198, 0.605], ["O", 0.0401, 0.8827, 0.976], ["O", 0.5222, 0.0868, 0.8885], ["Si", 0.0826, 0.5358, 0.9208], ["Si", 0.4297, 0.1691, 0.8537], ["O", 0.4464, 0.0016, 0.6049], ["O", 0.8118, 0.3286, 0.5973], ["Si", 0.4788, 0.055, 0.7361], ["O", 0.8489, 0.4455, 0.9787], ["O", 0.4444, 0.6551, 0.9754], ["O", 0.2443, 0.748, 0.4433], ["O", 0.4576, 0.156, 0.4444], ["O", 0.7104, 0.6073, 0.4594], ["O", 0.5303, 0.612, 0.5235], ["O", 0.3717, 0.6711, 0.6771], ["O", 0.0214, 0.4557, 0.5539], ["O", 0.3905, 0.2963, 0.5712], ["O", 0.0704, 0.7185, 0.5554], ["Si", 0.8207, 0.6192, 0.8734], ["Si", 0.5787, 0.8133, 0.7818], ["O", 0.6659, 0.1858, 0.9527], ["O", 0.352, 0.782, 0.8893], ["O", 0.1092, 0.5548, 0.6262], ["O", 0.5221, 0.6887, 0.8116], ["O", 0.0397, 0.1901, 0.8585], ["Si", 0.018, 0.8484, 0.6765], ["O", 0.2617, 0.2211, 0.9755], ["O", 0.4805, 0.2284, 0.6482], ["O", 0.7773, 0.314, 0.6812]]}, "structure_after_r2scan": {"lattice_angstrom": [[8.708, 4.354, 0.0], [-4.354, 8.708, 0.0], [0.0, 0.0, 31.11]], "sites_fractional": [["Si", 0.0341, 0.0127, 0.4225], ["Si", 0.3163, 0.1028, 0.4151], ["Si", 0.1845, 0.3949, 0.4162], ["Si", 0.4713, 0.4701, 0.4244], ["Si", 0.3866, 0.7916, 0.4169], ["Si", 0.6689, 0.8938, 0.4256], ["Si", 0.6089, 0.1982, 0.4171], ["Si", 0.9007, 0.2984, 0.4177], ["Si", 0.8222, 0.6139, 0.4208], ["Si", 0.1054, 0.7031, 0.4173], ["C", 0.2524, 0.2504, 0.3827], ["C", 0.3534, 0.9477, 0.3826], ["C", 0.4485, 0.6353, 0.3879], ["C", 0.5483, 0.347, 0.3852], ["C", 0.6494, 0.0444, 0.3858], ["C", 0.7504, 0.7559, 0.3879], ["C", 0.8481, 0.4542, 0.3863], ["C", 0.9553, 0.1482, 0.3853], ["C", 0.0542, 0.8565, 0.3856], ["C", 0.1472, 0.5496, 0.3833], ["Si", 0.1007, 0.1989, 0.3489], ["Si", 0.2005, 0.9017, 0.349], ["Si", 0.2997, 0.596, 0.3498], ["Si", 0.4004, 0.3005, 0.3485], ["Si", 0.5026, 0.9984, 0.349], ["Si", 0.6007, 0.6967, 0.3521], ["Si", 0.699, 0.4027, 0.3505], ["Si", 0.8023, 0.0962, 0.351], ["Si", 0.9, 0.8052, 0.3513], ["Si", 0.9977, 0.5008, 0.3493], ["C", 0.15, 0.05, 0.3149], ["C", 0.45, 0.15, 0.3149], ["C", 0.35, 0.45, 0.3149], ["C", 0.65, 0.55, 0.3149], ["C", 0.55, 0.85, 0.3149], ["C", 0.85, 0.95, 0.3149], ["C", 0.75, 0.25, 0.3149], ["C", 0.05, 0.35, 0.3149], ["C", 0.95, 0.65, 0.3149], ["C", 0.25, 0.75, 0.3149], ["Si", 0.0, 0.0, 0.2799], ["Si", 0.3, 0.1, 0.2799], ["Si", 0.2, 0.4, 0.2799], ["Si", 0.5, 0.5, 0.2799], ["Si", 0.4, 0.8, 0.2799], ["Si", 0.7, 0.9, 0.2799], ["Si", 0.6, 0.2, 0.2799], ["Si", 0.9, 0.3, 0.2799], ["Si", 0.8, 0.6, 0.2799], ["Si", 0.1, 0.7, 0.2799], ["C", 0.25, 0.25, 0.2449], ["C", 0.35, 0.95, 0.2449], ["C", 0.45, 0.65, 0.2449], ["C", 0.55, 0.35, 0.2449], ["C", 0.65, 0.05, 0.2449], ["C", 0.75, 0.75, 0.2449], ["C", 0.85, 0.45, 0.2449], ["C", 0.95, 0.15, 0.2449], ["C", 0.05, 0.85, 0.2449], ["C", 0.15, 0.55, 0.2449], ["Si", 0.1, 0.2, 0.2099], ["Si", 0.2, 0.9, 0.2099], ["Si", 0.3, 0.6, 0.2099], ["Si", 0.4, 0.3, 0.2099], ["Si", 0.5, 1.0, 0.2099], ["Si", 0.6, 0.7, 0.2099], ["Si", 0.7, 0.4, 0.2099], ["Si", 0.8, 0.1, 0.2099], ["Si", 0.9, 0.8, 0.2099], ["Si", 1.0, 0.5, 0.2099], ["C", 0.15, 0.05, 0.1749], ["C", 0.45, 0.15, 0.1749], ["C", 0.35, 0.45, 0.1749], ["C", 0.65, 0.55, 0.1749], ["C", 0.55, 0.85, 0.1749], ["C", 0.85, 0.95, 0.1749], ["C", 0.75, 0.25, 0.1749], ["C", 0.05, 0.35, 0.1749], ["C", 0.95, 0.65, 0.1749], ["C", 0.25, 0.75, 0.1749], ["Si", 0.0, 0.0, 0.14], ["Si", 0.3, 0.1, 0.14], ["Si", 0.2, 0.4, 0.14], ["Si", 0.5, 0.5, 0.14], ["Si", 0.4, 0.8, 0.14], ["Si", 0.7, 0.9, 0.14], ["Si", 0.6, 0.2, 0.14], ["Si", 0.9, 0.3, 0.14], ["Si", 0.8, 0.6, 0.14], ["Si", 0.1, 0.7, 0.14], ["C", 0.25, 0.25, 0.105], ["C", 0.35, 0.95, 0.105], ["C", 0.45, 0.65, 0.105], ["C", 0.55, 0.35, 0.105], ["C", 0.65, 0.05, 0.105], ["C", 0.75, 0.75, 0.105], ["C", 0.85, 0.45, 0.105], ["C", 0.95, 0.15, 0.105], ["C", 0.05, 0.85, 0.105], ["C", 0.15, 0.55, 0.105], ["Si", 0.1009, 0.2, 0.0711], ["Si", 0.1992, 0.9005, 0.0706], ["Si", 0.2939, 0.6004, 0.0687], ["Si", 0.3994, 0.3005, 0.0689], ["Si", 0.5056, 0.0004, 0.0685], ["Si", 0.6002, 0.702, 0.0703], ["Si", 0.6986, 0.4012, 0.0712], ["Si", 0.7948, 0.1006, 0.0693], ["Si", 0.8988, 0.8015, 0.0698], ["Si", 0.0044, 0.5003, 0.0696], ["C", 0.1513, 0.0512, 0.0371], ["C", 0.4591, 0.1509, 0.0329], ["C", 0.3388, 0.4505, 0.0327], ["C", 0.6469, 0.5508, 0.0372], ["C", 0.5541, 0.8487, 0.0328], ["C", 0.8429, 0.9515, 0.0336], ["C", 0.7463, 0.2543, 0.0358], ["C", 0.0521, 0.3468, 0.0355], ["C", 0.9545, 0.6513, 0.0349], ["C", 0.2454, 0.7533, 0.0338], ["Si", 0.9958, 0.0157, 0.0036], ["Si", 0.3063, 0.0867, 0.0029], ["Si", 0.1985, 0.3643, 0.9966], ["Si", 0.492, 0.5147, 0.0031], ["Si", 0.3987, 0.801, 0.0006], ["Si", 0.7083, 0.8722, 0.9952], ["Si", 0.5984, 0.2367, 0.9975], ["Si", 0.8988, 0.3, 0.0031], ["Si", 0.8025, 0.588, 0.0046], ["Si", 0.0886, 0.7335, 0.9986], ["O", 0.6474, 0.1483, 0.5286], ["O", 0.1892, 0.5474, 0.8811], ["O", 0.9265, 0.9392, 0.5574], ["Si", 0.0501, 0.8604, 0.5809], ["O", 0.9152, 0.7471, 0.7756], ["O", 0.9687, 0.6562, 0.4438], ["O", 0.3957, 0.7956, 0.558], ["O", 0.3522, 0.9461, 0.9768], ["O", 0.3669, 0.4393, 0.6448], ["O", 0.3728, 0.1689, 0.7388], ["O", 0.8446, 0.5662, 0.7146], ["Si", 0.118, 0.1422, 0.6677], ["O", 0.1929, 0.9491, 0.5846], ["O", 0.7195, 0.0922, 0.6339], ["Si", 0.2436, 0.2765, 0.7441], ["O", 0.7133, 0.8825, 0.8129], ["Hf", 0.2152, 0.5657, 0.6846], ["Si", 0.7342, 0.4403, 0.7095], ["O", 0.3678, 0.0446, 0.528], ["O", 0.5242, 1.0, 0.6891], ["O", 0.2908, 0.5504, 0.5608], ["O", 0.7352, 0.5258, 0.8392], ["Si", 0.6776, 0.2494, 0.7871], ["O", 0.3237, 0.0764, 0.8308], ["Si", 0.2105, 0.2027, 0.8391], ["Si", 0.4329, 0.6378, 0.5629], ["O", 0.9555, 0.9848, 0.8208], ["O", 0.9291, 0.5281, 0.9031], ["O", 0.6664, 0.7476, 0.7415], ["Si", 0.4857, 0.5602, 0.6533], ["O", 0.4564, 0.5299, 0.8712], ["O", 0.5489, 0.4125, 0.4718], ["Si", 0.373, 0.2876, 0.6224], ["O", 0.9113, 0.7466, 0.8575], ["O", 0.8791, 0.8454, 0.6996], ["Si", 0.1291, 0.5652, 0.5764], ["O", 0.6406, 0.1279, 0.7533], ["O", 0.6088, 0.5035, 0.6817], ["O", 0.7189, 0.9417, 0.4714], ["Si", 0.8239, 0.2233, 0.6393], ["O", 0.3252, 0.2782, 0.871], ["Hf", 0.4711, 0.2092, 0.5176], ["O", 0.1283, 0.9833, 0.6823], ["Si", 0.6501, 0.5185, 0.4994], ["O", 0.2707, 0.4334, 0.7305], ["O", 0.6894, 0.3866, 0.7571], ["O", 0.8133, 0.0886, 0.8874], ["Si", 0.5564, 0.0713, 0.6434], ["O", 0.3182, 0.4357, 0.4452], ["O", 0.6776, 0.9386, 0.9481], ["O", 0.4778, 0.924, 0.7681], ["O", 0.9213, 0.2301, 0.523], ["O", 0.6762, 0.6815, 0.8932], ["Si", 0.6763, 0.0714, 0.9167], ["O", 0.0025, 0.8222, 0.6288], ["O", 0.1168, 0.6591, 0.9534], ["Si", 0.8758, 0.8415, 0.8162], ["O", 0.0444, 0.3477, 0.4423], ["O", 0.1117, 0.7247, 0.7032], ["O", 0.7621, 0.7225, 0.9769], ["O", 0.5509, 0.2525, 0.8217], ["O", 0.5371, 0.3802, 0.9764], ["Si", 0.8285, 0.7242, 0.7315], ["Si", 0.5917, 0.6082, 0.8531], ["Si", 0.9088, 0.1241, 0.8456], ["O", 0.1275, 0.4081, 0.9511], ["O", 0.9756, 0.1595, 0.6426], ["O", 0.1851, 0.0612, 0.4429], ["O", 0.8204, 0.2198, 0.8128], ["O", 0.1868, 0.2752, 0.793], ["O", 0.7654, 0.4515, 0.5283], ["O", 0.9487, 0.1573, 0.978], ["Si", 0.3529, 0.9489, 0.5701], ["O", 0.9603, 0.9959, 0.4667], ["Hf", 0.8336, 0.0484, 0.5136], ["O", 0.7552, 0.2442, 0.442], ["Si", 0.3299, 0.6328, 0.8811], ["O", 0.1204, 0.2285, 0.712], ["O", 0.2377, 0.2014, 0.636], ["Si", 0.8884, 0.3621, 0.5514], ["O", 0.5193, 0.8362, 0.4434], ["O", 0.5264, 0.6095, 0.6056], ["O", 0.0399, 0.8805, 0.9769], ["O", 0.5392, 0.0839, 0.8875], ["Si", 0.0843, 0.5348, 0.9214], ["Si", 0.4463, 0.1698, 0.8539], ["O", 0.4643, 0.9976, 0.6066], ["O", 0.8223, 0.3241, 0.598], ["Si", 0.4978, 0.0579, 0.7372], ["O", 0.8489, 0.4452, 0.9797], ["O", 0.4446, 0.6547, 0.9763], ["O", 0.2462, 0.7478, 0.4432], ["O", 0.4589, 0.1553, 0.4451], ["O", 0.7153, 0.6025, 0.4601], ["O", 0.5385, 0.6066, 0.5243], ["O", 0.3878, 0.668, 0.6775], ["O", 0.0278, 0.4522, 0.555], ["O", 0.4042, 0.2937, 0.5716], ["O", 0.0813, 0.7139, 0.5582], ["Si", 0.8233, 0.6185, 0.8752], ["Si", 0.5924, 0.8148, 0.7831], ["O", 0.6681, 0.1886, 0.953], ["O", 0.3477, 0.7846, 0.8897], ["O", 0.1224, 0.5476, 0.6279], ["O", 0.529, 0.6942, 0.813], ["O", 0.0573, 0.1887, 0.8598], ["Si", 0.0329, 0.847, 0.6786], ["O", 0.262, 0.2217, 0.9763], ["O", 0.5048, 0.2283, 0.6473], ["O", 0.7963, 0.3133, 0.6823]]}, "definitions": "The barrier for holes is the channel's valence edge less the insulator's, and that for electrons is the insulator's conduction edge less the channel's. By our own rule, the glass's valence edge passes over one filled level for every 20 anions, which in oxides usually puts it 0.2 to 0.7 eV under the highest, and with nitrogen can put it further. Its conduction edge passes over up to as many empty levels that are spread over fewer than ten atoms.", "run_times": ["r²SCAN and HSE06 on the channel's crystal in our DFT code (8 atoms): 9 s on 16 vCPUs (AMD EPYC).", "melt, quench and vibrations of the glass with PET-MAD, 6 runs (114 atoms): 2,569 to 2,647 s each on 4 vCPUs (AMD EPYC).", "r²SCAN relaxation of the glass in our DFT code, 6 runs (114 atoms): 123 to 323 s each on 16 vCPUs (AMD EPYC, Intel Xeon).", "levels of the glass in our DFT code, once with HSE06 and twice with dielectric-dependent PBE0, 6 runs (114 atoms): 223 to 369 s each on 16 vCPUs (AMD EPYC, Intel Xeon).", "melt and quench of the insulator on the channel with PET-MAD, 10 runs (240 atoms): 1,076 to 1,495 s each on 16 vCPUs (AMD EPYC).", "r²SCAN relaxation of the stack in our DFT code, 10 runs (240 atoms): 80 to 265 s each on 16 vCPUs (AMD EPYC, Intel Xeon)."]}